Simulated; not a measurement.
{"fragment": "Rh(EtCp)(chd)", "formula": "RhC13H17", "covered_by": "O*, 14 in the cell, or 7.9 a nm²", "abbreviations": {"EtCp": "ethylcyclopentadienyl, C7H9", "chd": "1,3-cyclohexadiene, C6H8"}, "face": "Rh(211)", "about": "Part of a network of reactions for the thermal atomic layer deposition of Rh on itself. The slab was cut from the crystal at rev-vdW-DF2's lattice (a = 3.811 Å), and is 8.4 Å thick, with its lowest 50% of atoms held. It has (111) terraces three atoms wide, between (100) steps. In rev-vdW-DF2's tests of this slab with Cl, CO and an adatom, a finer k-mesh than the energies' moved an energy of adsorption by up to 0.02 eV (1.3%), a wider cell (where the site was the same) by 0.006 eV (0.4%), and more held layers by 0.03 eV (1.7%), where the percentages are of those energies' mean size. The clean slab has no moment in rev-vdW-DF2, but r²SCAN+rVV10 has a magnetic state that is 2 meV an atom lower, which isn't used.", "method": "Plane-wave PAW DFT in our DFT code. rev-vdW-DF2 made the structures and vibrations, from starts that learned potentials proposed, and r²SCAN+rVV10, optB88-vdW and RPBE are single points on those structures. optB88-vdW is close kin to rev-vdW-DF2, so their agreement shows little. RPBE has no dispersion, so it binds large fragments too weakly, to the slab and to each other. A star marks what is adsorbed. Energies are electronic, with no zero-point energy unless they say so. PET-MAD ran with D3 dispersion. The slab is Rh120, with its lowest 60 atoms held, in a cell of 1.78 nm² by 30 Å, with a dipole correction. Its k-mesh is 2×2 shifted for structures and 2×2 shifted for energies, which are extrapolated from a Gaussian smearing of 0.2 eV. Each energy had a search for lower electronic states. rev-vdW-DF2's also tested for a magnet, and the other methods have spin only where it found one. In a bond or a structure the slab's atoms are marked (s) and the layer's (l), and z is from the slab's highest atom under the layer alone. Atoms count as bonded within 1.22 times the sum of their covalent radii plus 0.1 Å, and hollows of different stacking aren't told apart. Wavenumbers are with the slab held still, so by the reduced mass the stretch of a bond to one of its atoms is too low, by up to about half where that atom is much the lighter. The layer is held still too, so the stretch of a heavy atom's bond to one of its light atoms can be several times too low. The layer's copies are spectators, and whatever the equation names is added to them. Every structure has that same count, which stay whole on the slab but are arranged anew, and its energy is taken against the layer alone, as its own search arranged it, which needn't be the lowest way. What is added can squeeze the spectators into the rest of a small cell, which can cost more than on a wide face at this coverage. Only a metal atom that is added, bare or in a complex, may bond to spectators, and not if one of its ligands is their like. Any other bond to one counts as another species, and so as another step. Whether such a layer would form, or last at a process's temperature, isn't tested here.", "the_layer_alone_in_rev-vdW-DF2": {"copies_by_their_bonds": {"O to 3 Rh": 13, "O to 2 Rh": 1}}, "known_errors": ["Against 9 binding energies of H, O and small molecules on Ru, Rh and Ir, derived from measurements, the mean absolute error was 0.33 eV (29% of the mean size) in rev-vdW-DF2, 0.49 (43%) in r²SCAN+rVV10, 0.33 (29%) in optB88-vdW and 0.29 (25%) in RPBE. In rev-vdW-DF2, all of them were too strong. RPBE's error is mostly that of NH₃ and two alkanes, which it binds too weakly or not at all. In rev-vdW-DF2, 7 differences between them of over 0.2 eV (0.61 on average) were 25% off, and 100% had the right sign. So rev-vdW-DF2 missed our pass mark (0.2 eV and 25%, with differences under 50% off and 85% right in sign). Trends between faces are barely tested. No measured case had a halogen, a precursor or a large ligand, or was on Mo or a compound.", "In all 26 whole reactions that were checked against tabulated enthalpies (of metal halides, carbonyls and RuO₄), all four methods put the way from the gaseous precursor to the film too far uphill, by a mean 1.6 to 1.9 eV a molecule (47% to 57% of the mean size). Their spread doesn't show this error, and how it's shared among the steps is unknown.", "That check is of clean faces. Among spectators only two values were checked, water's binding among O on Ru and CO's barrier to burning among O on Rh (with 0.44 of a layer, against the measured 0.5), and the mean absolute error was 0.18 eV (20% of the mean size) in rev-vdW-DF2, 0.33 (37%) in r²SCAN+rVV10, 0.18 (21%) in optB88-vdW and 0.27 (30%) in RPBE. These are too few for a pass.", "A lower arrangement may exist. A fragment that is no step's reactant has seldom had such a start.", "Of 161 random states and tops on covered faces, a search twice as long from another seed found one lower by over 0.1 eV for 29 (18%), by 1.12 eV at most, and only a higher one for 25. It found one for 1 of the 2 that had none.", "In 14 random cases with no spin in the narrower cells, VASP's r²SCAN+rVV10 gave the saddles' heights over their two ends within 0.008 eV of this program's on average (1.0% of their mean size), and 0.04 eV at worst."], "search": "The learned potential PET-MAD relaxed 112 starts, and then 64 changes to the lowest. The starts brought the free molecule down onto the layer or into a hole in it, or took its poses from the clean face, so a lower form may lie behind a barrier. Some were set aside, as it broke up (1 start). Another learned potential relaxed the lowest again. DFT relaxed 6 of the proposed structures. The given state is from one that was taken from the path of a step.", "reaction": "Rh(EtCp)(chd)(g) → Rh(EtCp)(chd)*", "its_energy_eV": {"covered": {"rev-vdW-DF2": -1.32, "r²SCAN+rVV10": -1.94, "optB88-vdW": -1.46, "RPBE": 1.65, "range": "3.59 eV, 225% of their mean size (0.62 eV without RPBE)", "signs": "differ, but only by RPBE's"}, "clean": {"rev-vdW-DF2": -3.63, "r²SCAN+rVV10": -4.24, "optB88-vdW": -3.56, "RPBE": -0.45}}, "rise_from_the_clean_face_eV": {"rev-vdW-DF2": 2.31, "r²SCAN+rVV10": 2.3, "optB88-vdW": 2.11, "RPBE": 2.09, "range": "0.22 eV, 10% of their mean size (0.20 eV without RPBE)", "signs": "agree"}, "entrance": "PET-MAD pressed the molecule through the layer onto the slab and lifted it off in several ways, and DFT relaxed only the highest point of the lowest one or two, with the height of its centre held and springs that keep its bonds from stretching far, which can raise it. A point whose layer then moved by over 0.8 Å is passed over, so the easiest way in may be lower. It lay 3.0 Å from the slab, and at -0.74 eV against the free molecule in rev-vdW-DF2. So no clear barrier over the gas was seen, but the potential may hide one further in. The layer moved by up to 0.3 Å in that relaxation, so a point further in may lie higher.", "in_rev-vdW-DF2": {"bonded": "Rh to 3 Rh; C to 1 Rh (×3); Rh to a spectator's O", "bonded_on_the_clean_face": "Rh to 5 Rh; C to 1 Rh (×4); C to 2 Rh", "bonds_to_the_slab_Å": {"Rh1–Rh(s)": [2.71, 2.82, 2.86], "C18–Rh(s)": [2.2], "C20–Rh(s)": [2.14], "C22–Rh(s)": [2.19]}, "own_bonds_Å": {"C2–C6": 1.53, "Rh1–C9": 2.27, "C6–C9": 1.5, "Rh1–C10": 2.29, "C9–C10": 1.44, "Rh1–C12": 2.25, "C10–C12": 1.43, "Rh1–C14": 2.19, "C12–C14": 1.42, "Rh1–C16": 2.2, "C9–C16": 1.43, "C14–C16": 1.44, "C18–C20": 1.45, "C20–C22": 1.42, "C22–C24": 1.51, "C24–C27": 1.54, "Rh1–C30": 2.22, "C18–C30": 1.48, "C27–C30": 1.52}, "bader_charge_e": 0.66, "bader_charges_e": {"Rh1": 0.57, "C2": 0.03, "C6": 0.07, "C9": -0.04, "C10": -0.09, "C12": -0.07, "C14": -0.08, "C16": -0.09, "C18": -0.07, "C20": -0.09, "C22": -0.09, "C24": 0.05, "C27": 0.04, "C30": -0.09}, "work_function_eV": {"the_layer_alone": 5.82, "with_it": 4.45}, "wavenumbers_cm-1": "45 57 67 85 89 106 134 145 164 182 195 209 216 236 253 298 329 331 347 353 411 430 510 525 553 560 567 635 685 759 797 802 810 812 819 844 859 878 887 896 907 916 941 968 969 1000 1023 1029 1039 1046 1052 1056 1090 1110 1165 1187 1195 1207 1244 1246 1273 1291 1313 1335 1338 1359 1366 1377 1380 1382 1405 1415 1435 1442 1449 1456 2714 2873 2907 2929 2945 2959 2963 2981 2996 3013 3026 3028 3052 3083 3132 3137 3154", "to_the_nearest_spectators_Å": ["Rh1–O(l) 2.00", "H21–O(l) 2.29", "H13–O(l) 2.34"], "structure_Å": "Rh1 0.00 0.00 1.82; C2 2.90 -1.47 3.60; H3 3.83 -2.04 3.76; H4 3.04 -0.83 2.72; H5 2.75 -0.82 4.48; C6 1.73 -2.43 3.40; H7 1.92 -3.09 2.54; H8 1.63 -3.10 4.27; C9 0.40 -1.76 3.20; C10 -0.62 -2.16 2.27; H11 -0.56 -3.02 1.60; C12 -1.75 -1.29 2.42; H13 -2.67 -1.33 1.84; C14 -1.44 -0.35 3.44; H15 -2.11 0.42 3.81; C16 -0.11 -0.64 3.93; H17 0.41 -0.11 4.72; C18 1.08 2.82 1.89; H19 2.06 2.41 2.15; C20 1.05 4.26 1.74; H21 2.00 4.79 1.70; C22 -0.17 4.98 1.88; H23 -0.09 6.05 2.07; C24 -1.39 4.31 2.47; H25 -2.31 4.78 2.09; H26 -1.36 4.51 3.56; C27 -1.43 2.80 2.23; H28 -1.77 2.62 1.18; H29 -2.22 2.35 2.85; C30 -0.09 2.12 2.47; H31 0.08 1.94 3.54; Rh(s) -0.93 0.07 -0.88; Rh(s) 0.84 1.89 -0.09; Rh(s) 1.48 -0.96 -0.23; Rh(s) 0.23 4.50 -0.23; O(l) 1.77 0.49 1.05; O(l) 3.41 5.30 -0.04; O(l) -2.78 -0.27 -0.25"}, "doubts": ["Some of these results are doubtful; see the notes after them."], "notes_on_the_results": {"doubts": ["Rh(EtCp)(chd)* has a ring that lies on the surface, and holds its Rh by only one carbon, so it's well on the way to splitting.", "Rh(EtCp)(chd)* on the clean face has a ring that lies on the slab, and holds its Rh by only one carbon, so it's well on the way to splitting."]}, "run_times": ["a search for a fragment's layers with the learned potential PET-MAD (160 atoms): 5,590 s on 16 vCPUs (Intel Xeon).", "anneals by molecular dynamics, and relaxations with a learned potential, and not DFT (134 atoms): 45 s on one shared H100.", "relaxations with a learned potential, and not DFT, 2 runs (134 to 165 atoms): 1 to 2 s each on one shared H100.", "rev-vdW-DF2 relaxation of a slab in our DFT code, 11 runs (134 to 165 atoms): 206 to 1,479 s each on 16 vCPUs (AMD EPYC, Intel Xeon).", "rev-vdW-DF2 single point on a slab in our DFT code, with a search for lower electronic states, 5 runs (134 to 165 atoms): 123 to 1,078 s each on 16 vCPUs (AMD EPYC, Intel Xeon).", "a search for a fragment's poses with the learned potential PET-MAD (151 atoms): 2,870 s on 16 vCPUs (Intel Xeon).", "a search for a fragment's poses among spectators with the learned potential PET-MAD (165 atoms): 2,346 s on 16 vCPUs (AMD EPYC).", "r²SCAN+rVV10 single point on a slab in our DFT code, with a search for lower electronic states, 3 runs (134 to 165 atoms): 422 to 906 s each on 16 vCPUs (AMD EPYC, Intel Xeon).", "optB88-vdW single point on a slab in our DFT code, with a search for lower electronic states, 3 runs (134 to 165 atoms): 192 to 270 s each on 16 vCPUs (Intel Xeon).", "RPBE single point on a slab in our DFT code, with a search for lower electronic states, 3 runs (134 to 165 atoms): 86 to 165 s each on 16 vCPUs (AMD EPYC).", "rev-vdW-DF2 force constants of an adsorbate by finite differences in our DFT code, 6 runs (165 atoms): 1,817 to 3,383 s each on 16 vCPUs (AMD EPYC, Intel Xeon).", "rev-vdW-DF2 relaxation with a molecule's height held in our DFT code, with the learned potential PET-MAD choosing the steps, 2 runs (165 atoms): 517 to 2,336 s each on 16 vCPUs (AMD EPYC, Intel Xeon)."]}